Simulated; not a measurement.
{"formula": "AgCuTiTe3", "space_group": "C2/m", "property": "surface energy and band edges", "of": {"face": "(4 0 -1)", "termination": "AgTe, with Te at 1.07 Å beneath it as cut"}, "method": {"name": "r²SCAN+rVV10 on a slab, with HSE06 for the band edges that are marked so", "program": "dft", "known_error": "In our tests on ten faces, ionisation energies were on average 0.4 eV off in HSE06 and 0.8 in r²SCAN, and up to 1.1 and 1.7 too low (MgO), and seven faces' affinities 0.3 and 0.4 eV off on average, and up to 0.9 and 1.2; the surface energy is untested."}, "notes": ["The cut isn't flat, but goes round some atoms.", "The slab is bare and stoichiometric. A learned potential (PET-OMat) chose its cut and starting positions, from which r²SCAN+rVV10 relaxed it, with its middle held. A reconstruction may have been missed.", "The values leave out spin–orbit coupling.", "The remaining notes are on the crystal's structure and ground state.", "r²SCAN+rVV10 puts Cu's and Ag's filled d levels too high, so such a compound's gap is typically 0.6 to 1.1 eV too narrow, and can close."], "structure": {"cell": {"a": 20.489, "b": 4.057, "c": 7.108, "beta": 94.46}, "sites": [["Ag", "4i", 0.0394, 0, 0.172], ["Cu", "4i", 0.283, 0, 0.5709], ["Ti", "4i", 0.3513, 0, 0.9276], ["Te", "4i", 0.0981, 0, 0.8376], ["Te", "4i", 0.2461, 0, 0.2107], ["Te", "4i", 0.4094, 0, 0.606]], "relaxed_in": "r²SCAN+rVV10", "starting_structure": "a calculated one, made by putting other elements into a structure from the Materials Project or the Crystallography Open Database and relaxing it with the learned potential PET-OMat", "slab": {"atoms": 60, "thickness_A": 21.5, "surface_cell": {"a": 4.06, "b": 16.98, "gamma": 83.1}}}, "values": {"surface_energy_J_per_m2": 0.38, "ionisation_energy_eV": 4.68, "electron_affinity_eV": 4.54, "ionisation_energy_hse06_eV": 4.86, "electron_affinity_hse06_eV": 4.32, "gap_at_face_eV": 0.14, "tensile_surface_stress_averaged_over_directions_N_per_m": 0.2, "outer_atoms_move_out_from_slab_middle_A": {"Ag": -0.19, "Te": 0.04}}, "ground_state": {"method": "r²SCAN+rVV10", "program": "dft", "energy_above_hull_meV_per_atom": 37, "magnetic_order": "none"}, "notes_on_the_results": {"notes": ["The cut breaks 2.9 Ag–Te (2.81 Å) and 2.9 Ti–Te (3.06 Å) bonds per nm², besides 1.5 Ag–Ag (2.82 Å) contacts, for the two new faces together."]}, "run_times": {"this_property": ["The learned potential PET-OMat, first guess at the structure, which DFT may not use (12 atoms): 8 s on 4 vCPUs (AMD EPYC).", "The learned potential PET-OMat, screening and relaxations of candidate slabs, 3 runs (at most 128 atoms): from 44 s (1 face) to 3.3 min (15 faces) on 16 vCPUs (Intel Xeon), summing to 5.1 min.", "r²SCAN+rVV10 relaxation in a fixed cell, 7 runs (cell with vacuum): from 34 s (36 atoms, 12 k-points, 5 steps) to 4.3 min (108 atoms, 8 k-points, 5 steps) on 16 vCPUs, summing to 15 min.", "r²SCAN+rVV10 single point, 12 runs: from 14 s (12 atoms, 136 k-points) to 3.9 min (108 atoms, 24 k-points, cell with vacuum) on 16 vCPUs, summing to 10 min.", "r²SCAN+rVV10 single point (24 atoms, 8 k-points, cell with vacuum): 76 s on 4 vCPUs (Intel Xeon).", "r²SCAN+rVV10 single point with band energies, 3 runs (cell with vacuum): from 73 s (36 atoms, 21 k-points, bands at 24 k-points) to 11 min (108 atoms, 24 k-points, bands at 11 k-points) on 16 vCPUs, summing to 14 min.", "r²SCAN+rVV10 single point with band energies, 2 runs (12 atoms, bands at 1 k-point): 8 s (64 k-points) and 10 s (80 k-points) on 4 vCPUs (AMD EPYC).", "HSE06 single point with band energies (12 atoms, 64 k-points, bands at 6 k-points): 42 s on 16 vCPUs (AMD EPYC).", "HSE06 single point (12 atoms, 64 k-points): 2.3 min on 16 vCPUs (AMD EPYC).", "HSE06 single point with band energies, 2 runs (12 atoms, 64 k-points): 42 s (bands at 14 k-points) and 47 s (bands at 15 k-points) on 16 vCPUs (AMD EPYC).", "HSE06 single point, 3 runs (cell with vacuum): from 63 s (24 atoms, 8 k-points) to 7.1 min (72 atoms, 3 k-points) on 16 vCPUs, summing to 9.5 min.", "Together these used 16 vCPU-hours.", "These runs were for 3 cuts of its faces together."]}}